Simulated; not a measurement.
{"formula": "Ba2Zn4Ge3Bi", "space_group": "P-4m2", "property": "optical response and colour of a metal", "method": {"name": "r²SCAN", "program": "dft", "known_error": "In our tests on 21 metals, its reflectance near 633 nm missed the measured one by 4 percentage points in the median, but by 19 to 28 in copper, TiN and AuAl₂, and in an earlier test by 38 in VN."}, "notes": ["The spectrum is that of independent particles, without local fields or spin–orbit coupling. The free electrons' damping isn't calculated, but taken as 0.1 eV. The transitions between bands are smeared by 0.1 eV, and their lifetimes, which would smooth peaks and dips, are left out.", "A reflectance is a flat surface's at normal incidence, and the colour is that of its mirror reflection in daylight. They and ε are means over polarisations. The film is free-standing and has that mean ε, and the sunlight is AM1.5G. The sphere is far smaller than the wavelength, and a value for a range is a mean over photon energy.", "The lowest plasmon is taken as the first energy at which ε₁ rises through zero with an ε₂ under 2, or under 5 if that zero is sharp. The strongest peak of energy loss can lie far higher. Over 8 eV ε₁ often grazes zero, so the plasmon can be many eV wide, and another zero could have counted. Its energy hasn't been tested against measurement."], "structure": {"cell": {"a": 4.666, "c": 10.687}, "sites": [["Ba", "2g", 0, 0.5, 0.2353], ["Zn", "1a", 0, 0, 0], ["Zn", "1b", 0.5, 0.5, 0], ["Zn", "2g", 0, 0.5, 0.6439], ["Ge", "1c", 0.5, 0.5, 0.5], ["Ge", "2g", 0, 0.5, 0.8779], ["Bi", "1d", 0, 0, 0.5]], "relaxed_in": "r²SCAN", "starting_structure": "a calculated one from the Alexandria database"}, "values": {"unscreened_plasma_energy_of_free_electrons_eV": 4.71, "least_unscreened_plasma_energy_over_polarisations_eV": 1.15, "polarisation_of_plasmon_and_onset": "across c", "lowest_plasmon_eV": 12.04, "interband_onset_eV": null, "reflectance_percent": {"450 nm": 57, "550 nm": 52, "633 nm": 50, "650 nm": 49}, "permittivity_at_633_nm": {"ε1": 9.2, "ε2": 21}, "interband_ε2": {"0.5 eV": 27, "0.75 eV": 15, "1 eV": 13, "1.25 eV": 10, "1.5 eV": 12, "2 eV": 21, "3 eV": 18, "5 eV": 6.4}, "colour_CIELAB": {"L*": 77, "a*": 0, "b*": -5, "C*": 5}, "sunlight_absorbed_by_an_opaque_piece_percent": 44, "daylight_through_a_10_nm_film_percent": 19, "width_of_hyperbolic_range_eV": 0.71, "absorption_of_a_small_sphere_in_water_um2_per_um3": {"400 to 700 nm": 12, "700 to 1350 nm": 6.2}, "mean_interband_ε2_from_800_to_2500_nm": 14}, "ground_state": {"method": "r²SCAN", "program": "dft", "energy_above_hull_meV_per_atom": 47, "magnetic_order": "none"}, "notes_on_the_results": {"notes": ["The free electrons' plasma energy is 4.71 eV (5.7 across c and 1.1 along c). The plasmon is given for light polarised across c, where the crystal conducts best. That polarisation's ε₁ first rises through zero at 1.55 eV, but with an ε₂ of 14 that is too damped to count as a plasmon. The lowest zero that is sharp, or has little loss, is the plasmon at 12.04 eV.", "Up to 8 eV, the mean ε₂ of the transitions between bands has a local peak of 24 at 2.6 eV. For light polarised across c, the ε₂ of the transitions between bands is already over 1 at 0.3 eV, the lowest energy that is looked at, so no onset is given. A clear window, in which it stays under 1 just above the plasmon, is looked for only where the plasmon lies under 5 eV.", "At 633 nm, depending on the polarisation, it reflects 47% across c and 55% along c, a contrast of 8 points.", "The absorption of a small sphere of it in water has no strong, clear peak between 0.5 and 5 eV, but rises to 80 μm² per μm³ by 5 eV. The sphere's plasmon needs ε₁ near −3.5 and a small ε₂.", "From 0.46 eV to 1.17 eV the crystal is hyperbolic: ε₁ is negative for one polarisation and positive for another, and in both larger in size than ε₂. The loss matters least at 0.93 eV, where ε is −27 + 18i across c and 17 + 12i along c. Its lower end is set by the positive ε₁, and just beyond it ε is 16 + 17i along c. Its upper end is set by the negative ε₁, and just beyond it ε is −14 + 14i across c."]}, "run_times": {"this_property": ["r²SCAN single point with independent-particle optics (10 atoms, 256 k-points, 128-point k-mesh for the optics, 140 bands, k·p interpolation between the k-points): 1.9 min on 4 vCPUs (AMD EPYC)."]}}